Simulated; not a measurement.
{"material": "amorphous Be₀.₅Ta₀.₅O₁.₅N₀.₁₇ on GaN", "family": "amorphous insulators on GaN and silicon carbide", "design": {"channel": "GaN", "host": "Be", "guest": "Ta", "share": 0.5, "nitrogen": 0.1}, "what": "one periodic stack of amorphous Be₀.₅Ta₀.₅O₁.₅N₀.₁₇ and GaN(0001), with two interfaces", "formula": "Be22Ga120Ta22H18N128O74", "method": "Quenched from the melt with the learned potential PET-MAD, and partly relaxed in r²SCAN with the channel's inner planes held. The barriers use this stack's line-up, HSE06 edges for the channel, and dielectric-dependent PBE0 edges for the vibrating glass. The channel is two mirrored halves, whose backs are capped with hydrogen and face each other across a gap.", "check_against_measurements": {"summary": "Barriers for holes were compared with 18 photoemission values from three groups, mostly of simple oxides on GaN. A change of insulator within one group's values was 0.63 eV off, against 1.03 eV for predicting no change, but among the metal oxides alone it was hardly better than predicting no change. Barriers for electrons failed the same check (1.6 eV off, no better than no change), and oxynitrides, the interface's own dipole and the other properties are unchecked.", "properties": {"barrier for holes": {"bar": "missed, with an error in a change of 0.63 eV, where 0.5 was allowed and predicting no change gives 1.03", "least_change_taken_as_resolved": "0.65 eV"}}, "failed": {"barrier for electrons": "an error in a change of 1.63 eV, against a bar of 0.50 and 1.60 for predicting no change"}}, "known_limit": "Against 12 measured cases on GaN and SiC, ten of this method's conduction edges were within about 0.8 eV, as often high as low. MgO's was about 3 eV too low, and that of an oxide of Al and Ti 1.5 eV too high. So a change in the barrier for electrons between insulators was no better than predicting none.", "caveats": ["By our own rule, a cell is partly crystallised if its cations' strongest Bragg peak is over half a perfect crystal's. Glassy ones have 0.15 to 0.4 of it, and some lie between.", "The hybrid's gaps of these glasses can miss those of real films by about 2 eV either way. Silica's is 9.9 eV against a measured 8.9 (Afanas'ev and Stesmans, 2000), and MgO's barriers on GaN are 2.3 eV for holes and 0.1 for electrons, against a measured 1.2 and 2.8 (Supardan and colleagues, 2019)."], "against_photoemission": "This very pair wasn't compared. In the check's Ta₂O₅ on GaN, the insulator's conduction edge over the channel's valence edge is 0.78 eV above one group's measured value, and the barrier for holes is 0.44 eV above one group's measured value. Nitrogen moves the valence edge, and this design may miss by another amount.", "quench_ps": 15.0, "partly_crystallised": false, "strongest_bragg_peak_of_the_cations": 0.173, "barriers_ev": {"electrons": 1.365, "holes": 0.784}, "r2scan_gap_at_one_k_point_ev": 2.414, "largest_force_left_ev_angstrom": 0.08, "structure_from_learned_potential": {"lattice_angstrom": [[9.567, 5.524, 0.0], [-9.567, 5.524, 0.0], [0.0, 0.0, 44.623]], "sites_fractional": [["Ga", 0.9948, 0.4976, 0.6279], ["Ga", 0.163, 0.8305, 0.6271], ["Ga", 0.9955, 0.9943, 0.6262], ["Ga", 0.1613, 0.3304, 0.6297], ["Ga", 0.3269, 0.6596, 0.6306], ["Ga", 0.3286, 0.166, 0.6282], ["Ga", 0.5004, 0.503, 0.6296], ["Ga", 0.6648, 0.8343, 0.6256], ["Ga", 0.4936, 0.9973, 0.6282], ["Ga", 0.66, 0.33, 0.6293], ["Ga", 0.8316, 0.6633, 0.6264], ["Ga", 0.832, 0.1632, 0.6295], ["N", 0.1626, 0.6635, 0.6144], ["N", 0.3292, 0.9999, 0.6138], ["N", 0.162, 0.1653, 0.6142], ["N", 0.3299, 0.4939, 0.6152], ["N", 0.4926, 0.8296, 0.6149], ["N", 0.4953, 0.3334, 0.6148], ["N", 0.6661, 0.6671, 0.6137], ["N", 0.8338, 0.0016, 0.6128], ["N", 0.6642, 0.1636, 0.6155], ["N", 0.8259, 0.4931, 0.6138], ["N", 0.9976, 0.8303, 0.6126], ["N", 0.9976, 0.331, 0.6145], ["Ga", 0.1665, 0.666, 0.5707], ["Ga", 0.3328, 0.0003, 0.5702], ["Ga", 0.1664, 0.1672, 0.5705], ["Ga", 0.3328, 0.4989, 0.5712], ["Ga", 0.4981, 0.8325, 0.5708], ["Ga", 0.4996, 0.3337, 0.5709], ["Ga", 0.6664, 0.6663, 0.5701], ["Ga", 0.834, 0.0012, 0.5697], ["Ga", 0.6668, 0.1665, 0.5711], ["Ga", 0.8324, 0.4985, 0.5703], ["Ga", 0.0, 0.8331, 0.5696], ["Ga", 1.0, 0.3327, 0.5708], ["N", 0.0, 0.5, 0.5562], ["N", 0.1667, 0.8333, 0.5562], ["N", 0.0, 0.0, 0.5562], ["N", 0.1667, 0.3333, 0.5562], ["N", 0.3333, 0.6667, 0.5562], ["N", 0.3333, 0.1667, 0.5562], ["N", 0.5, 0.5, 0.5562], ["N", 0.6667, 0.8333, 0.5562], ["N", 0.5, 0.0, 0.5562], ["N", 0.6667, 0.3333, 0.5562], ["N", 0.8333, 0.6667, 0.5562], ["N", 0.8333, 0.1667, 0.5562], ["Ga", 0.0, 0.5, 0.5124], ["Ga", 0.1667, 0.8333, 0.5124], ["Ga", 0.0, 0.0, 0.5124], ["Ga", 0.1667, 0.3333, 0.5124], ["Ga", 0.3333, 0.6667, 0.5124], ["Ga", 0.3333, 0.1667, 0.5124], ["Ga", 0.5, 0.5, 0.5124], ["Ga", 0.6667, 0.8333, 0.5124], ["Ga", 0.5, 0.0, 0.5124], ["Ga", 0.6667, 0.3333, 0.5124], ["Ga", 0.8333, 0.6667, 0.5124], ["Ga", 0.8333, 0.1667, 0.5124], ["N", 0.1667, 0.6667, 0.498], ["N", 0.3333, 1.0, 0.498], ["N", 0.1667, 0.1667, 0.498], ["N", 0.3333, 0.5, 0.498], ["N", 0.5, 0.8333, 0.498], ["N", 0.5, 0.3333, 0.498], ["N", 0.6667, 0.6667, 0.498], ["N", 0.8333, 1.0, 0.498], ["N", 0.6667, 0.1667, 0.498], ["N", 0.8333, 0.5, 0.498], ["N", 0.0, 0.8333, 0.498], ["N", 1.0, 0.3333, 0.498], ["Ga", 0.1667, 0.6667, 0.4542], ["Ga", 0.3333, 1.0, 0.4542], ["Ga", 0.1667, 0.1667, 0.4542], ["Ga", 0.3333, 0.5, 0.4542], ["Ga", 0.5, 0.8333, 0.4542], ["Ga", 0.5, 0.3333, 0.4542], ["Ga", 0.6667, 0.6667, 0.4542], ["Ga", 0.8333, 1.0, 0.4542], ["Ga", 0.6667, 0.1667, 0.4542], ["Ga", 0.8333, 0.5, 0.4542], ["Ga", 0.0, 0.8333, 0.4542], ["Ga", 1.0, 0.3333, 0.4542], ["N", 0.0, 0.5, 0.4398], ["N", 0.1667, 0.8333, 0.4398], ["N", 0.0, 0.0, 0.4398], ["N", 0.1667, 0.3333, 0.4398], ["N", 0.3333, 0.6667, 0.4398], ["N", 0.3333, 0.1667, 0.4398], ["N", 0.5, 0.5, 0.4398], ["N", 0.6667, 0.8333, 0.4398], ["N", 0.5, 0.0, 0.4398], ["N", 0.6667, 0.3333, 0.4398], ["N", 0.8333, 0.6667, 0.4398], ["N", 0.8333, 0.1667, 0.4398], ["Ga", 0.0, 0.5, 0.396], ["Ga", 0.1667, 0.8333, 0.396], ["Ga", 0.0, 0.0, 0.396], ["Ga", 0.1667, 0.3333, 0.396], ["Ga", 0.3333, 0.6667, 0.396], ["Ga", 0.3333, 0.1667, 0.396], ["Ga", 0.5, 0.5, 0.396], ["Ga", 0.6667, 0.8333, 0.396], ["Ga", 0.5, 0.0, 0.396], ["Ga", 0.6667, 0.3333, 0.396], ["Ga", 0.8333, 0.6667, 0.396], ["Ga", 0.8333, 0.1667, 0.396], ["N", 0.1667, 0.6667, 0.3816], ["N", 0.3333, 1.0, 0.3816], ["N", 0.1667, 0.1667, 0.3816], ["N", 0.3333, 0.5, 0.3816], ["N", 0.5, 0.8333, 0.3816], ["N", 0.5, 0.3333, 0.3816], ["N", 0.6667, 0.6667, 0.3816], ["N", 0.8333, 1.0, 0.3816], ["N", 0.6667, 0.1667, 0.3816], ["N", 0.8333, 0.5, 0.3816], ["N", 0.0, 0.8333, 0.3816], ["N", 1.0, 0.3333, 0.3816], ["H", 0.3333, 1.0, 0.3588], ["H", 0.1667, 0.1667, 0.3588], ["H", 0.3333, 0.5, 0.3588], ["H", 0.5, 0.8333, 0.3588], ["H", 0.6667, 0.6667, 0.3588], ["H", 0.6667, 0.1667, 0.3588], ["H", 0.8333, 0.5, 0.3588], ["H", 0.0, 0.8333, 0.3588], ["H", 1.0, 0.3333, 0.3588], ["Ga", 0.0041, 0.5049, 0.003], ["Ga", 0.1688, 0.8343, 0.0027], ["Ga", 0.0023, 0.9995, 0.0015], ["Ga", 0.1672, 0.336, 0.0029], ["Ga", 0.337, 0.6675, 0.0], ["Ga", 0.334, 0.1762, 0.9935], ["Ga", 0.5057, 0.5031, 0.9996], ["Ga", 0.6677, 0.837, 0.9989], ["Ga", 0.5018, 0.0018, 0.0022], ["Ga", 0.6665, 0.3325, 0.0009], ["Ga", 0.8364, 0.671, 0.0007], ["Ga", 0.8378, 0.1673, 0.0003], ["N", 0.1732, 0.6692, 0.0157], ["N", 0.3352, 0.0087, 0.0125], ["N", 0.1686, 0.1678, 0.014], ["N", 0.3385, 0.5024, 0.0143], ["N", 0.5022, 0.834, 0.0151], ["N", 0.4997, 0.3335, 0.0136], ["N", 0.6692, 0.6711, 0.0146], ["N", 0.8342, 0.0002, 0.0143], ["N", 0.6715, 0.1677, 0.0146], ["N", 0.8335, 0.5022, 0.014], ["N", 0.0012, 0.834, 0.0161], ["N", 0.9989, 0.3344, 0.0159], ["Ga", 0.1684, 0.6672, 0.0589], ["Ga", 0.3338, 0.0029, 0.0573], ["Ga", 0.168, 0.1664, 0.0577], ["Ga", 0.3349, 0.501, 0.0582], ["Ga", 0.5007, 0.8329, 0.0583], ["Ga", 0.4987, 0.3327, 0.0573], ["Ga", 0.6669, 0.6674, 0.058], ["Ga", 0.833, 0.9996, 0.0581], ["Ga", 0.6679, 0.1669, 0.0584], ["Ga", 0.8328, 0.5004, 0.0582], ["Ga", 0.9996, 0.8333, 0.059], ["Ga", 0.9994, 0.3327, 0.059], ["N", 0.0, 0.5, 0.0725], ["N", 0.1667, 0.8333, 0.0725], ["N", 0.0, 0.0, 0.0725], ["N", 0.1667, 0.3333, 0.0725], ["N", 0.3333, 0.6667, 0.0725], ["N", 0.3333, 0.1667, 0.0725], ["N", 0.5, 0.5, 0.0725], ["N", 0.6667, 0.8333, 0.0725], ["N", 0.5, 0.0, 0.0725], ["N", 0.6667, 0.3333, 0.0725], ["N", 0.8333, 0.6667, 0.0725], ["N", 0.8333, 0.1667, 0.0725], ["Ga", 0.0, 0.5, 0.1164], ["Ga", 0.1667, 0.8333, 0.1164], ["Ga", 0.0, 0.0, 0.1164], ["Ga", 0.1667, 0.3333, 0.1164], ["Ga", 0.3333, 0.6667, 0.1164], ["Ga", 0.3333, 0.1667, 0.1164], ["Ga", 0.5, 0.5, 0.1164], ["Ga", 0.6667, 0.8333, 0.1164], ["Ga", 0.5, 0.0, 0.1164], ["Ga", 0.6667, 0.3333, 0.1164], ["Ga", 0.8333, 0.6667, 0.1164], ["Ga", 0.8333, 0.1667, 0.1164], ["N", 0.1667, 0.6667, 0.1308], ["N", 0.3333, 1.0, 0.1308], ["N", 0.1667, 0.1667, 0.1308], ["N", 0.3333, 0.5, 0.1308], ["N", 0.5, 0.8333, 0.1308], ["N", 0.5, 0.3333, 0.1308], ["N", 0.6667, 0.6667, 0.1308], ["N", 0.8333, 1.0, 0.1308], ["N", 0.6667, 0.1667, 0.1308], ["N", 0.8333, 0.5, 0.1308], ["N", 0.0, 0.8333, 0.1308], ["N", 1.0, 0.3333, 0.1308], ["Ga", 0.1667, 0.6667, 0.1746], ["Ga", 0.3333, 1.0, 0.1746], ["Ga", 0.1667, 0.1667, 0.1746], ["Ga", 0.3333, 0.5, 0.1746], ["Ga", 0.5, 0.8333, 0.1746], ["Ga", 0.5, 0.3333, 0.1746], ["Ga", 0.6667, 0.6667, 0.1746], ["Ga", 0.8333, 1.0, 0.1746], ["Ga", 0.6667, 0.1667, 0.1746], ["Ga", 0.8333, 0.5, 0.1746], ["Ga", 0.0, 0.8333, 0.1746], ["Ga", 1.0, 0.3333, 0.1746], ["N", 0.0, 0.5, 0.189], ["N", 0.1667, 0.8333, 0.189], ["N", 0.0, 0.0, 0.189], ["N", 0.1667, 0.3333, 0.189], ["N", 0.3333, 0.6667, 0.189], ["N", 0.3333, 0.1667, 0.189], ["N", 0.5, 0.5, 0.189], ["N", 0.6667, 0.8333, 0.189], ["N", 0.5, 0.0, 0.189], ["N", 0.6667, 0.3333, 0.189], ["N", 0.8333, 0.6667, 0.189], ["N", 0.8333, 0.1667, 0.189], ["Ga", 0.0, 0.5, 0.2328], ["Ga", 0.1667, 0.8333, 0.2328], ["Ga", 0.0, 0.0, 0.2328], ["Ga", 0.1667, 0.3333, 0.2328], ["Ga", 0.3333, 0.6667, 0.2328], ["Ga", 0.3333, 0.1667, 0.2328], ["Ga", 0.5, 0.5, 0.2328], ["Ga", 0.6667, 0.8333, 0.2328], ["Ga", 0.5, 0.0, 0.2328], ["Ga", 0.6667, 0.3333, 0.2328], ["Ga", 0.8333, 0.6667, 0.2328], ["Ga", 0.8333, 0.1667, 0.2328], ["N", 0.1667, 0.6667, 0.2472], ["N", 0.3333, 1.0, 0.2472], ["N", 0.1667, 0.1667, 0.2472], ["N", 0.3333, 0.5, 0.2472], ["N", 0.5, 0.8333, 0.2472], ["N", 0.5, 0.3333, 0.2472], ["N", 0.6667, 0.6667, 0.2472], ["N", 0.8333, 1.0, 0.2472], ["N", 0.6667, 0.1667, 0.2472], ["N", 0.8333, 0.5, 0.2472], ["N", 0.0, 0.8333, 0.2472], ["N", 1.0, 0.3333, 0.2472], ["H", 0.3333, 1.0, 0.27], ["H", 0.1667, 0.1667, 0.27], ["H", 0.3333, 0.5, 0.27], ["H", 0.5, 0.8333, 0.27], ["H", 0.6667, 0.6667, 0.27], ["H", 0.6667, 0.1667, 0.27], ["H", 0.8333, 0.5, 0.27], ["H", 0.0, 0.8333, 0.27], ["H", 1.0, 0.3333, 0.27], ["O", 0.3515, 0.1555, 0.8888], ["Ta", 0.0283, 0.1526, 0.7592], ["O", 0.6417, 0.6095, 0.8129], ["O", 0.7215, 0.2584, 0.8686], ["Ta", 0.9441, 0.3298, 0.6961], ["Be", 0.4458, 0.316, 0.884], ["Ta", 0.2885, 0.4532, 0.8815], ["O", 0.65, 0.2974, 0.9604], ["Ta", 0.6652, 0.4947, 0.7834], ["O", 0.0789, 0.8006, 0.7915], ["N", 0.9361, 0.2829, 0.7414], ["Ta", 0.4893, 0.8422, 0.7435], ["O", 0.1447, 0.4722, 0.9074], ["Ta", 0.9053, 0.0425, 0.93], ["O", 0.8311, 0.8042, 0.7126], ["O", 0.3425, 0.4091, 0.9189], ["Ta", 0.7565, 0.9314, 0.703], ["Be", 0.5454, 0.1676, 0.6859], ["Be", 0.2414, 0.6818, 0.7838], ["Ta", 0.4548, 0.8404, 0.9343], ["O", 0.1534, 0.975, 0.7126], ["N", 0.5407, 0.0886, 0.9076], ["O", 0.3889, 0.6393, 0.8735], ["N", 0.3328, 0.2263, 0.9522], ["N", 0.3151, 0.8115, 0.722], ["O", 0.324, 0.5044, 0.8142], ["O", 0.1697, 0.3842, 0.7659], ["O", 0.0173, 0.5018, 0.9623], ["Ta", 0.3132, 0.9544, 0.6995], ["Be", 0.4072, 0.8277, 0.8313], ["O", 0.8853, 0.8735, 0.9097], ["O", 0.7139, 0.0634, 0.8365], ["O", 0.6986, 0.8882, 0.6646], ["O", 0.6556, 0.485, 0.7184], ["O", 0.8481, 0.0958, 0.7806], ["N", 0.9481, 0.3464, 0.8074], ["O", 0.1264, 0.2916, 0.6732], ["Be", 0.9535, 0.6575, 0.8725], ["O", 0.7201, 0.4197, 0.8179], ["O", 0.6388, 0.8252, 0.7728], ["N", 0.3702, 0.6778, 0.7669], ["O", 0.2043, 0.229, 0.7319], ["O", 0.178, 0.9677, 0.9163], ["O", 0.6985, 0.2238, 0.7665], ["Be", 0.2671, 0.5443, 0.6967], ["O", 0.0755, 0.1911, 0.9194], ["Ta", 0.6462, 0.0513, 0.8772], ["Be", 0.2693, 0.3847, 0.741], ["Be", 0.7507, 0.2007, 0.7353], ["O", 0.8463, 0.1677, 0.6716], ["O", 0.6706, 0.8234, 0.9565], ["O", 0.3629, 0.6854, 0.9585], ["O", 0.3527, 0.484, 0.7154], ["O", 0.5505, 0.5288, 0.9587], ["Ta", 0.6582, 0.2793, 0.92], ["O", 0.5278, 0.7962, 0.823], ["O", 0.9537, 0.0767, 0.7162], ["O", 0.5673, 0.3812, 0.9084], ["Ta", 0.0207, 0.375, 0.9369], ["Ta", 0.0084, 0.8096, 0.9352], ["O", 0.8079, 0.0746, 0.8977], ["O", 0.0025, 0.9779, 0.6683], ["O", 0.3104, 0.6278, 0.6695], ["O", 0.9703, 0.465, 0.6684], ["Be", 0.2843, 0.1229, 0.9235], ["O", 0.5185, 0.3103, 0.7766], ["O", 0.9886, 0.6854, 0.9062], ["Be", 0.8462, 0.2492, 0.7771], ["Ta", 0.9804, 0.7919, 0.6953], ["Be", 0.7504, 0.7169, 0.8389], ["Ta", 0.8424, 0.3821, 0.8377], ["O", 0.5404, 0.549, 0.6698], ["O", 0.678, 0.0305, 0.7243], ["O", 0.5352, 0.5486, 0.7613], ["O", 0.1252, 0.3446, 0.856], ["O", 0.1861, 0.8806, 0.8528], ["O", 0.6166, 0.3107, 0.6698], ["Ta", 0.1294, 0.3561, 0.8143], ["Ta", 0.4788, 0.1313, 0.7623], ["O", 0.9938, 0.9782, 0.9599], ["O", 0.1308, 0.5085, 0.7155], ["O", 0.8271, 0.6938, 0.9587], ["O", 0.0272, 0.9886, 0.7643], ["O", 0.5102, 0.9816, 0.9616], ["Ta", 0.7264, 0.9454, 0.8069], ["Be", 0.6775, 0.682, 0.954], ["O", 0.8741, 0.1644, 0.9582], ["O", 0.2936, 0.0424, 0.7743], ["O", 0.6721, 0.7372, 0.8679], ["O", 0.4005, 0.392, 0.8632], ["Be", 0.0769, 0.4456, 0.7496], ["O", 0.2665, 0.7541, 0.8145], ["Ta", 0.312, 0.9635, 0.8836], ["O", 0.1584, 0.353, 0.9623], ["Be", 0.5453, 0.7397, 0.8767], ["O", 0.8242, 0.8725, 0.8219], ["O", 0.3068, 0.825, 0.9106], ["O", 0.2945, 0.161, 0.6698], ["Be", 0.4623, 0.3952, 0.9377], ["O", 0.5691, 0.8597, 0.8993], ["O", 0.4691, 0.0215, 0.6691], ["Be", 0.1477, 0.6593, 0.7281], ["Ta", 0.5526, 0.5771, 0.7107], ["O", 0.7697, 0.3138, 0.7093], ["O", 0.8418, 0.5826, 0.7689], ["O", 0.8676, 0.7136, 0.8591], ["Be", 0.1652, 0.8113, 0.8201], ["O", 0.5004, 0.9722, 0.7738], ["O", 0.45, 0.9448, 0.8565], ["O", 0.8708, 0.6647, 0.6663], ["O", 0.8504, 0.3411, 0.9176], ["Be", 0.6925, 0.3943, 0.6991], ["Be", 0.0038, 0.6694, 0.77], ["Be", 0.8136, 0.7812, 0.8817], ["O", 0.0248, 0.6938, 0.7225], ["Be", 0.2273, 0.2899, 0.9411], ["O", 0.9691, 0.5424, 0.8556], ["Be", 0.1322, 0.9464, 0.777], ["Ta", 0.1398, 0.1393, 0.6923], ["N", 0.5803, 0.7643, 0.7165], ["Ta", 0.4844, 0.6414, 0.7933], ["O", 0.1038, 0.1876, 0.8022], ["O", 0.1031, 0.5993, 0.7646], ["O", 0.1234, 0.7978, 0.9634], ["O", 0.1643, 0.8399, 0.6687], ["N", 0.465, 0.1269, 0.7193]]}, "structure_after_r2scan": {"lattice_angstrom": [[9.567, 5.524, 0.0], [-9.567, 5.524, 0.0], [0.0, 0.0, 44.623]], "sites_fractional": [["Ga", 0.9978, 0.4995, 0.628], ["Ga", 0.1668, 0.8334, 0.6271], ["Ga", 0.9985, 0.9965, 0.6267], ["Ga", 0.1639, 0.332, 0.63], ["Ga", 0.3306, 0.6625, 0.6308], ["Ga", 0.3317, 0.1688, 0.6279], ["Ga", 0.5037, 0.5055, 0.6301], ["Ga", 0.6678, 0.8364, 0.6258], ["Ga", 0.4967, 0.9999, 0.6282], ["Ga", 0.6631, 0.3322, 0.6294], ["Ga", 0.8346, 0.6656, 0.6265], ["Ga", 0.8352, 0.165, 0.6298], ["N", 0.1658, 0.6656, 0.6145], ["N", 0.3325, 0.0028, 0.6136], ["N", 0.1643, 0.1672, 0.6142], ["N", 0.3328, 0.496, 0.6155], ["N", 0.4961, 0.8324, 0.615], ["N", 0.4987, 0.3361, 0.6149], ["N", 0.6687, 0.6691, 0.6138], ["N", 0.8369, 0.0037, 0.6129], ["N", 0.6676, 0.1659, 0.6156], ["N", 0.8292, 0.4953, 0.6139], ["N", 0.0009, 0.8328, 0.6127], ["N", 0.0001, 0.3326, 0.6145], ["Ga", 0.1668, 0.6663, 0.5709], ["Ga", 0.3332, 0.0006, 0.5703], ["Ga", 0.1665, 0.1675, 0.5706], ["Ga", 0.3331, 0.4991, 0.5715], ["Ga", 0.4985, 0.8329, 0.5709], ["Ga", 0.5, 0.3342, 0.571], ["Ga", 0.6667, 0.6665, 0.5703], ["Ga", 0.8344, 0.0015, 0.5699], ["Ga", 0.6674, 0.1668, 0.5713], ["Ga", 0.8327, 0.4988, 0.5704], ["Ga", 0.0004, 0.8335, 0.5697], ["Ga", 0.0003, 0.3328, 0.5709], ["N", 0.0, 0.5, 0.5562], ["N", 0.1667, 0.8333, 0.5562], ["N", 0.0, 0.0, 0.5562], ["N", 0.1667, 0.3333, 0.5562], ["N", 0.3333, 0.6667, 0.5562], ["N", 0.3333, 0.1667, 0.5562], ["N", 0.5, 0.5, 0.5562], ["N", 0.6667, 0.8333, 0.5562], ["N", 0.5, 0.0, 0.5562], ["N", 0.6667, 0.3333, 0.5562], ["N", 0.8333, 0.6667, 0.5562], ["N", 0.8333, 0.1667, 0.5562], ["Ga", 0.0, 0.5, 0.5124], ["Ga", 0.1667, 0.8333, 0.5124], ["Ga", 0.0, 0.0, 0.5124], ["Ga", 0.1667, 0.3333, 0.5124], ["Ga", 0.3333, 0.6667, 0.5124], ["Ga", 0.3333, 0.1667, 0.5124], ["Ga", 0.5, 0.5, 0.5124], ["Ga", 0.6667, 0.8333, 0.5124], ["Ga", 0.5, 0.0, 0.5124], ["Ga", 0.6667, 0.3333, 0.5124], ["Ga", 0.8333, 0.6667, 0.5124], ["Ga", 0.8333, 0.1667, 0.5124], ["N", 0.1667, 0.6667, 0.498], ["N", 0.3333, 1.0, 0.498], ["N", 0.1667, 0.1667, 0.498], ["N", 0.3333, 0.5, 0.498], ["N", 0.5, 0.8333, 0.498], ["N", 0.5, 0.3333, 0.498], ["N", 0.6667, 0.6667, 0.498], ["N", 0.8333, 1.0, 0.498], ["N", 0.6667, 0.1667, 0.498], ["N", 0.8333, 0.5, 0.498], ["N", 0.0, 0.8333, 0.498], ["N", 1.0, 0.3333, 0.498], ["Ga", 0.1667, 0.6667, 0.4542], ["Ga", 0.3333, 1.0, 0.4542], ["Ga", 0.1667, 0.1667, 0.4542], ["Ga", 0.3333, 0.5, 0.4542], ["Ga", 0.5, 0.8333, 0.4542], ["Ga", 0.5, 0.3333, 0.4542], ["Ga", 0.6667, 0.6667, 0.4542], ["Ga", 0.8333, 1.0, 0.4542], ["Ga", 0.6667, 0.1667, 0.4542], ["Ga", 0.8333, 0.5, 0.4542], ["Ga", 0.0, 0.8333, 0.4542], ["Ga", 1.0, 0.3333, 0.4542], ["N", 0.0, 0.5, 0.4398], ["N", 0.1667, 0.8333, 0.4398], ["N", 0.0, 0.0, 0.4398], ["N", 0.1667, 0.3333, 0.4398], ["N", 0.3333, 0.6667, 0.4398], ["N", 0.3333, 0.1667, 0.4398], ["N", 0.5, 0.5, 0.4398], ["N", 0.6667, 0.8333, 0.4398], ["N", 0.5, 0.0, 0.4398], ["N", 0.6667, 0.3333, 0.4398], ["N", 0.8333, 0.6667, 0.4398], ["N", 0.8333, 0.1667, 0.4398], ["Ga", 0.0, 0.5, 0.396], ["Ga", 0.1667, 0.8333, 0.396], ["Ga", 0.0, 0.0, 0.396], ["Ga", 0.1667, 0.3333, 0.396], ["Ga", 0.3333, 0.6667, 0.396], ["Ga", 0.3333, 0.1667, 0.396], ["Ga", 0.5, 0.5, 0.396], ["Ga", 0.6667, 0.8333, 0.396], ["Ga", 0.5, 0.0, 0.396], ["Ga", 0.6667, 0.3333, 0.396], ["Ga", 0.8333, 0.6667, 0.396], ["Ga", 0.8333, 0.1667, 0.396], ["N", 0.1667, 0.6667, 0.3816], ["N", 0.3333, 1.0, 0.3816], ["N", 0.1667, 0.1667, 0.3816], ["N", 0.3333, 0.5, 0.3816], ["N", 0.5, 0.8333, 0.3816], ["N", 0.5, 0.3333, 0.3816], ["N", 0.6667, 0.6667, 0.3816], ["N", 0.8333, 1.0, 0.3816], ["N", 0.6667, 0.1667, 0.3816], ["N", 0.8333, 0.5, 0.3816], ["N", 0.0, 0.8333, 0.3816], ["N", 1.0, 0.3333, 0.3816], ["H", 0.3333, 1.0, 0.3588], ["H", 0.1667, 0.1667, 0.3588], ["H", 0.3333, 0.5, 0.3588], ["H", 0.5, 0.8333, 0.3588], ["H", 0.6667, 0.6667, 0.3588], ["H", 0.6667, 0.1667, 0.3588], ["H", 0.8333, 0.5, 0.3588], ["H", 0.0, 0.8333, 0.3588], ["H", 1.0, 0.3333, 0.3588], ["Ga", 0.0035, 0.504, 0.0029], ["Ga", 0.1665, 0.8321, 0.0026], ["Ga", 0.0008, 0.9979, 0.0009], ["Ga", 0.1665, 0.3342, 0.0027], ["Ga", 0.3354, 0.666, 0.0004], ["Ga", 0.3329, 0.1743, 0.9934], ["Ga", 0.5035, 0.4997, 0.9998], ["Ga", 0.6637, 0.8332, 0.9992], ["Ga", 0.5008, 0.9999, 0.0024], ["Ga", 0.6655, 0.3305, 0.0002], ["Ga", 0.8348, 0.6698, 0.0006], ["Ga", 0.8374, 0.1656, 0.9994], ["N", 0.1719, 0.6678, 0.0159], ["N", 0.3338, 0.0061, 0.0125], ["N", 0.1669, 0.1659, 0.0139], ["N", 0.3372, 0.5005, 0.0144], ["N", 0.5005, 0.8322, 0.0156], ["N", 0.4993, 0.3313, 0.0136], ["N", 0.6674, 0.6689, 0.0146], ["N", 0.8321, 0.998, 0.0137], ["N", 0.6715, 0.1665, 0.0143], ["N", 0.8324, 0.5008, 0.0137], ["N", 0.9993, 0.8331, 0.0161], ["N", 0.9979, 0.3326, 0.0155], ["Ga", 0.1682, 0.6671, 0.059], ["Ga", 0.3334, 0.0025, 0.0572], ["Ga", 0.1677, 0.1661, 0.0576], ["Ga", 0.3346, 0.5007, 0.0581], ["Ga", 0.5003, 0.8327, 0.0586], ["Ga", 0.4988, 0.3323, 0.0573], ["Ga", 0.6665, 0.6671, 0.058], ["Ga", 0.8328, 0.9995, 0.0578], ["Ga", 0.6682, 0.167, 0.0581], ["Ga", 0.8325, 0.5002, 0.058], ["Ga", 0.9993, 0.8332, 0.0589], ["Ga", 0.9992, 0.3324, 0.0587], ["N", 0.0, 0.5, 0.0725], ["N", 0.1667, 0.8333, 0.0725], ["N", 0.0, 0.0, 0.0725], ["N", 0.1667, 0.3333, 0.0725], ["N", 0.3333, 0.6667, 0.0725], ["N", 0.3333, 0.1667, 0.0725], ["N", 0.5, 0.5, 0.0725], ["N", 0.6667, 0.8333, 0.0725], ["N", 0.5, 0.0, 0.0725], ["N", 0.6667, 0.3333, 0.0725], ["N", 0.8333, 0.6667, 0.0725], ["N", 0.8333, 0.1667, 0.0725], ["Ga", 0.0, 0.5, 0.1164], ["Ga", 0.1667, 0.8333, 0.1164], ["Ga", 0.0, 0.0, 0.1164], ["Ga", 0.1667, 0.3333, 0.1164], ["Ga", 0.3333, 0.6667, 0.1164], ["Ga", 0.3333, 0.1667, 0.1164], ["Ga", 0.5, 0.5, 0.1164], ["Ga", 0.6667, 0.8333, 0.1164], ["Ga", 0.5, 0.0, 0.1164], ["Ga", 0.6667, 0.3333, 0.1164], ["Ga", 0.8333, 0.6667, 0.1164], ["Ga", 0.8333, 0.1667, 0.1164], ["N", 0.1667, 0.6667, 0.1308], ["N", 0.3333, 1.0, 0.1308], ["N", 0.1667, 0.1667, 0.1308], ["N", 0.3333, 0.5, 0.1308], ["N", 0.5, 0.8333, 0.1308], ["N", 0.5, 0.3333, 0.1308], ["N", 0.6667, 0.6667, 0.1308], ["N", 0.8333, 1.0, 0.1308], ["N", 0.6667, 0.1667, 0.1308], ["N", 0.8333, 0.5, 0.1308], ["N", 0.0, 0.8333, 0.1308], ["N", 1.0, 0.3333, 0.1308], ["Ga", 0.1667, 0.6667, 0.1746], ["Ga", 0.3333, 1.0, 0.1746], ["Ga", 0.1667, 0.1667, 0.1746], ["Ga", 0.3333, 0.5, 0.1746], ["Ga", 0.5, 0.8333, 0.1746], ["Ga", 0.5, 0.3333, 0.1746], ["Ga", 0.6667, 0.6667, 0.1746], ["Ga", 0.8333, 1.0, 0.1746], ["Ga", 0.6667, 0.1667, 0.1746], ["Ga", 0.8333, 0.5, 0.1746], ["Ga", 0.0, 0.8333, 0.1746], ["Ga", 1.0, 0.3333, 0.1746], ["N", 0.0, 0.5, 0.189], ["N", 0.1667, 0.8333, 0.189], ["N", 0.0, 0.0, 0.189], ["N", 0.1667, 0.3333, 0.189], ["N", 0.3333, 0.6667, 0.189], ["N", 0.3333, 0.1667, 0.189], ["N", 0.5, 0.5, 0.189], ["N", 0.6667, 0.8333, 0.189], ["N", 0.5, 0.0, 0.189], ["N", 0.6667, 0.3333, 0.189], ["N", 0.8333, 0.6667, 0.189], ["N", 0.8333, 0.1667, 0.189], ["Ga", 0.0, 0.5, 0.2328], ["Ga", 0.1667, 0.8333, 0.2328], ["Ga", 0.0, 0.0, 0.2328], ["Ga", 0.1667, 0.3333, 0.2328], ["Ga", 0.3333, 0.6667, 0.2328], ["Ga", 0.3333, 0.1667, 0.2328], ["Ga", 0.5, 0.5, 0.2328], ["Ga", 0.6667, 0.8333, 0.2328], ["Ga", 0.5, 0.0, 0.2328], ["Ga", 0.6667, 0.3333, 0.2328], ["Ga", 0.8333, 0.6667, 0.2328], ["Ga", 0.8333, 0.1667, 0.2328], ["N", 0.1667, 0.6667, 0.2472], ["N", 0.3333, 1.0, 0.2472], ["N", 0.1667, 0.1667, 0.2472], ["N", 0.3333, 0.5, 0.2472], ["N", 0.5, 0.8333, 0.2472], ["N", 0.5, 0.3333, 0.2472], ["N", 0.6667, 0.6667, 0.2472], ["N", 0.8333, 1.0, 0.2472], ["N", 0.6667, 0.1667, 0.2472], ["N", 0.8333, 0.5, 0.2472], ["N", 0.0, 0.8333, 0.2472], ["N", 1.0, 0.3333, 0.2472], ["H", 0.3333, 1.0, 0.27], ["H", 0.1667, 0.1667, 0.27], ["H", 0.3333, 0.5, 0.27], ["H", 0.5, 0.8333, 0.27], ["H", 0.6667, 0.6667, 0.27], ["H", 0.6667, 0.1667, 0.27], ["H", 0.8333, 0.5, 0.27], ["H", 0.0, 0.8333, 0.27], ["H", 1.0, 0.3333, 0.27], ["O", 0.3498, 0.1473, 0.8901], ["Ta", 0.0419, 0.158, 0.7601], ["O", 0.6573, 0.6177, 0.812], ["O", 0.7189, 0.2603, 0.8706], ["Ta", 0.9575, 0.3353, 0.6961], ["Be", 0.4428, 0.307, 0.884], ["Ta", 0.2916, 0.4505, 0.8816], ["O", 0.6514, 0.2957, 0.9597], ["Ta", 0.6762, 0.4982, 0.7831], ["O", 0.0883, 0.8045, 0.7935], ["N", 0.9492, 0.2916, 0.7413], ["Ta", 0.5026, 0.8496, 0.7436], ["O", 0.1492, 0.4725, 0.9075], ["Ta", 0.9139, 0.0472, 0.9279], ["O", 0.8407, 0.8094, 0.713], ["O", 0.3447, 0.4059, 0.919], ["Ta", 0.77, 0.9397, 0.7026], ["Be", 0.5506, 0.171, 0.6857], ["Be", 0.2534, 0.6869, 0.7839], ["Ta", 0.4687, 0.8354, 0.9359], ["O", 0.1632, 0.9815, 0.7125], ["N", 0.5459, 0.0863, 0.908], ["O", 0.3963, 0.637, 0.8744], ["N", 0.3318, 0.221, 0.9522], ["N", 0.3251, 0.8155, 0.723], ["O", 0.334, 0.5148, 0.8148], ["O", 0.183, 0.3927, 0.7659], ["O", 0.0232, 0.5043, 0.9624], ["Ta", 0.3207, 0.9557, 0.7001], ["Be", 0.4121, 0.825, 0.8325], ["O", 0.8879, 0.8734, 0.909], ["O", 0.7188, 0.086, 0.835], ["O", 0.7071, 0.8875, 0.6647], ["O", 0.6678, 0.4908, 0.7183], ["O", 0.8598, 0.1026, 0.7799], ["N", 0.9586, 0.3534, 0.8069], ["O", 0.1333, 0.297, 0.6734], ["Be", 0.9541, 0.6566, 0.8716], ["O", 0.7227, 0.4142, 0.8174], ["O", 0.6506, 0.8301, 0.7736], ["N", 0.3837, 0.6861, 0.7672], ["O", 0.2173, 0.2367, 0.732], ["O", 0.177, 0.9581, 0.9175], ["O", 0.7112, 0.2327, 0.7659], ["Be", 0.2807, 0.5557, 0.6972], ["O", 0.0857, 0.1905, 0.9176], ["Ta", 0.6481, 0.0515, 0.8767], ["Be", 0.2823, 0.3928, 0.7411], ["Be", 0.7631, 0.208, 0.7348], ["O", 0.855, 0.1696, 0.6718], ["O", 0.6505, 0.8093, 0.9565], ["O", 0.3594, 0.6811, 0.9591], ["O", 0.3648, 0.4934, 0.7156], ["O", 0.5473, 0.5211, 0.959], ["Ta", 0.6613, 0.2799, 0.919], ["O", 0.5368, 0.8025, 0.8237], ["O", 0.9661, 0.0818, 0.7169], ["O", 0.565, 0.3775, 0.9083], ["Ta", 0.0248, 0.3779, 0.9369], ["Ta", 0.0027, 0.8036, 0.9351], ["O", 0.8157, 0.0785, 0.896], ["O", 0.0101, 0.9838, 0.6687], ["O", 0.3247, 0.6405, 0.67], ["O", 0.9822, 0.4707, 0.6685], ["Be", 0.2803, 0.1151, 0.9239], ["O", 0.5259, 0.3143, 0.7758], ["O", 0.9766, 0.6769, 0.9062], ["Be", 0.8614, 0.2595, 0.7761], ["Ta", 0.9886, 0.797, 0.6948], ["Be", 0.7598, 0.7259, 0.8382], ["Ta", 0.8415, 0.3731, 0.8377], ["O", 0.5477, 0.5525, 0.6701], ["O", 0.6913, 0.0375, 0.7243], ["O", 0.5447, 0.5532, 0.7613], ["O", 0.1278, 0.3488, 0.8558], ["O", 0.1881, 0.8678, 0.8551], ["O", 0.6251, 0.3144, 0.67], ["Ta", 0.1392, 0.3645, 0.8143], ["Ta", 0.4924, 0.1364, 0.7623], ["O", 0.9897, 0.9752, 0.9594], ["O", 0.1432, 0.5155, 0.7157], ["O", 0.8205, 0.6926, 0.9589], ["O", 0.0445, 0.9959, 0.765], ["O", 0.5152, 0.9778, 0.9622], ["Ta", 0.7297, 0.9585, 0.8066], ["Be", 0.669, 0.6742, 0.9541], ["O", 0.8785, 0.1625, 0.957], ["O", 0.3075, 0.0426, 0.7749], ["O", 0.676, 0.7289, 0.8682], ["O", 0.396, 0.3812, 0.8629], ["Be", 0.0897, 0.4519, 0.7496], ["O", 0.2735, 0.7527, 0.8153], ["Ta", 0.3157, 0.9556, 0.8855], ["O", 0.1581, 0.3473, 0.962], ["Be", 0.5529, 0.7381, 0.8771], ["O", 0.8242, 0.8877, 0.824], ["O", 0.3177, 0.8228, 0.9123], ["O", 0.3034, 0.1714, 0.6694], ["Be", 0.4624, 0.3886, 0.9376], ["O", 0.5775, 0.861, 0.8986], ["O", 0.4748, 0.0252, 0.6691], ["Be", 0.1571, 0.6655, 0.7283], ["Ta", 0.5645, 0.5832, 0.7109], ["O", 0.7825, 0.3204, 0.7091], ["O", 0.8547, 0.5855, 0.7697], ["O", 0.8809, 0.7244, 0.8571], ["Be", 0.1718, 0.808, 0.822], ["O", 0.5207, 0.9804, 0.7748], ["O", 0.4534, 0.9426, 0.8571], ["O", 0.8762, 0.6693, 0.6661], ["O", 0.855, 0.3431, 0.9182], ["Be", 0.7047, 0.3995, 0.6989], ["Be", 0.0144, 0.6701, 0.7734], ["Be", 0.8206, 0.7809, 0.881], ["O", 0.037, 0.6991, 0.7206], ["Be", 0.2295, 0.2871, 0.9408], ["O", 0.9627, 0.5357, 0.8554], ["Be", 0.1461, 0.9503, 0.7782], ["Ta", 0.1509, 0.1458, 0.6928], ["N", 0.5936, 0.7724, 0.7168], ["Ta", 0.4957, 0.6476, 0.7936], ["O", 0.1155, 0.1956, 0.8025], ["O", 0.1152, 0.6074, 0.7647], ["O", 0.1118, 0.7868, 0.964], ["O", 0.1733, 0.8476, 0.6684], ["N", 0.4731, 0.1292, 0.7193]]}, "definitions": "The barrier for holes is the channel's valence edge less the insulator's, and that for electrons is the insulator's conduction edge less the channel's. By our own rule, the glass's valence edge passes over one filled level for every 20 anions, which in oxides usually puts it 0.2 to 0.7 eV under the highest, and with nitrogen can put it further. Its conduction edge passes over up to as many empty levels that are spread over fewer than ten atoms.", "run_times": ["r²SCAN and HSE06 on the channel's crystal (4 atoms): 11 s on 16 vCPUs (Intel Xeon).", "melt, quench and vibrations of the glass with PET-MAD, 6 runs (112 atoms): 2,240 to 4,378 s each on 4 vCPUs (AMD EPYC).", "r²SCAN relaxation of the glass in the DFT code, 6 runs (112 atoms): 217 to 335 s each on 16 vCPUs (Intel Xeon).", "levels of the glass in the DFT code, once with HSE06 and twice with dielectric-dependent PBE0, 6 runs (112 atoms): 156 to 356 s each on 16 vCPUs (AMD EPYC, Intel Xeon).", "melt and quench of the insulator on the channel with PET-MAD, 10 runs (294 atoms): 914 to 3,107 s each on 16 vCPUs (AMD EPYC, Intel Xeon).", "r²SCAN relaxation of the stack in the DFT code, 10 runs (384 atoms): 375 to 1,155 s each on 16 vCPUs (AMD EPYC, Intel Xeon)."]}